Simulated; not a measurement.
{"formula": "BaSnNb2O8", "space_group": "C2/m", "property": "electric field gradients and quadrupole couplings", "method": {"name": "r²SCAN", "program": "dft", "known_error": "In our tests on 74 crystals, 83 quadrupole couplings of various elements lay typically 10% from the measured ones, and within 25% four times in five, though small ones can be far off."}, "notes": ["The gradients are for atoms at rest. Vzz is the tensor's principal value of largest size. A coupling is the size of eQVzz/h, for the isotope's tabulated quadrupole moment Q (Stone, IAEA, INDC(NDS)-0833, 2021). A site's number counts its element's sites in the structure's order.", "Spin–orbit coupling is left out, which can move the gradients at and beside Sn. In our tests it moved some heavy elements' by next to nothing, and Bi's in Bi₂Se₃ by over half.", "The remaining notes are on the crystal's structure and ground state.", "In a wide-gap oxide of Ti, V, Nb, Ta, Mo or W, the gap in r²SCAN is typically 0 to 15% below the measured edge of absorption, by our tests."], "caution": "Some of these results are doubtful; see the notes after them.", "values": {"sites": {"Ba": {"Vzz_1e21_V_per_m2": -15.0, "asymmetry": 0.64, "isotope": "137Ba", "quadrupole_coupling_size_MHz": 85.5, "highest_NQR_line_MHz": 45.6}, "Sn": {"Vzz_1e21_V_per_m2": -4.67, "asymmetry": 0.24}, "Nb": {"Vzz_1e21_V_per_m2": 3.44, "asymmetry": 0.94, "Vzz_axis": "at 46° to its shortest bond (to O)", "isotope": "93Nb", "quadrupole_coupling_size_MHz": 26.6, "highest_NQR_line_MHz": 4.1}, "O1": {"Vzz_1e21_V_per_m2": 5.16, "asymmetry": 0.1, "isotope": "17O", "quadrupole_coupling_size_MHz": 3.19, "highest_NQR_line_MHz": 0.956}, "O2": {"Vzz_1e21_V_per_m2": -1.29, "asymmetry": 0.28, "isotope": "17O", "quadrupole_coupling_size_MHz": 0.796, "highest_NQR_line_MHz": 0.235}, "O3": {"Vzz_1e21_V_per_m2": 5.29, "asymmetry": 0.15, "isotope": "17O", "quadrupole_coupling_size_MHz": 3.28, "highest_NQR_line_MHz": 0.978}}}, "structure": {"cell": {"a": 8.953, "b": 5.999, "c": 7.74, "beta": 92.52}, "sites": [["Ba", "2a", 0, 0, 0], ["Sn", "2c", 0, 0, 0.5], ["Nb", "4i", 0.3717, 0, 0.7093], ["O", "4i", 0.2243, 0, 0.5373], ["O", "4i", 0.2998, 0, 0.9209], ["O", "8j", -0.0141, 0.2365, 0.6925]], "relaxed_in": "r²SCAN", "starting_structure": "a calculated one from the Open Quantum Materials Database"}, "ground_state": {"method": "r²SCAN", "program": "dft", "energy_above_hull_meV_per_atom": 124, "magnetic_order": "none"}, "notes_on_the_results": {"notes": ["By Löwdin's projections, Nb's d orbitals hold 3.14 electrons, and dxy + dx²−y² − (dxz + dyz)/2 − dz² is −0.02, with z along the axis of Vzz. These counts move charge from anions to cations, so they compare only between sites with like neighbours, and to about 0.03 electron. A positive imbalance makes Vzz more positive, but uneven p orbitals, which aren't counted, often outweigh it.", "Where the asymmetry is near 1, Vzz's sign and axis say little."]}, "run_times": {"this_property": ["r²SCAN single point with electric field gradients (12 atoms, 192 k-points): 19 s on 4 vCPUs (AMD EPYC).", "r²SCAN single point (12 atoms, 192 k-points): 26 s on 4 vCPUs (AMD EPYC).", "Together these used 3.0 vCPU-minutes."]}}